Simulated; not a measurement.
{"series": "A free film of monoclinic (P2₁/c) ZrO2 with (-111) faces, 6 layers of cations thick, at its crystal's own lattice, bare, doped with 1 × (2 La for Zr and 1 O vacancy) in the cell", "what_changes": "the cell, in which a larger one dilutes the dopants", "about": "These values are gathered from the members' own records, and the series may have further members that aren't given here. A pair of members is compared in the methods that have both. The methods disagree on it if two put it in opposite orders, each by more than any stated margin, and it's otherwise too close to tell if one is within that margin. Signs are counted likewise. A percentage is null where the mean size is within the margin. Agreement between methods doesn't show that they're right.", "quantities": [{"quantity": "the segregation energy from the middle to the top layer, in eV for each atom of the first-named dopant", "methods_and_checks": ["Single points, in VASP unless another code is named, on r²SCAN+rVV10 structures that the learned potential PET-MAD searched, at 0 K with static nuclei. One-shot HSE06 is HSE06's energy and levels on r²SCAN+rVV10's orbitals, without self-consistency. Each member is in the lowest form that was found to keep its phase and its dopants' depth, and their sites in those needn't be alike. r²SCAN+rVV10's segregation energies, against 4 estimated from annealed surfaces (Y in ZrO2 and Al2O3, Ca in MgO and Mg in Al2O3): 143% off on average (our mark is 50%), and 3 are too large in size; 4 of 4 have the right sign. This missed our marks. Their trends across dopants, and the solution energies, are unchecked. A search with twice the effort, from another seed, found a lower form, by over 0.05 eV a cell, in 3 of 35 of the dopants' depths that keep their phase. The largest gain was 1.05 eV a cell, or 70% of their mean solution energy."], "members": [{"member": "1×1", "note": "Its record lists doubts. With the dopants in the second layer, the O vacancy has ended at or partly at the top face, so the values there include its own segregation.", "r²SCAN+rVV10": -1.388, "r²SCAN": -1.409, "PBEsol": -1.345, "LDA": -1.367, "one-shot HSE06": -1.468}, {"member": "2×1", "r²SCAN+rVV10": -1.705, "r²SCAN": -1.682, "PBEsol": -1.601, "LDA": -1.668, "one-shot HSE06": -1.696}], "agreement": {"margin": 0.03, "all methods": {"on_each_member's_sign": {"agree": 2, "disagree": 0}, "on_each_pair's_order": {"agree": 1, "disagree": 0}}, "r²SCAN against r²SCAN+rVV10": {"on_each_member's_sign": {"agree": 2, "disagree": 0}, "on_each_pair's_order": {"agree": 1, "disagree": 0}, "mean_difference": 0.001, "mean_absolute_difference_as_percent_of_the_mean_size": 1.4, "mean_absolute_difference_in_changes_between_members_as_percent_of_their_mean_size": 13.9}, "PBEsol against r²SCAN+rVV10": {"on_each_member's_sign": {"agree": 2, "disagree": 0}, "on_each_pair's_order": {"agree": 1, "disagree": 0}, "mean_difference": 0.0735, "mean_absolute_difference_as_percent_of_the_mean_size": 4.8, "mean_absolute_difference_in_changes_between_members_as_percent_of_their_mean_size": 19.2}, "LDA against r²SCAN+rVV10": {"on_each_member's_sign": {"agree": 2, "disagree": 0}, "on_each_pair's_order": {"agree": 1, "disagree": 0}, "mean_difference": 0.029, "mean_absolute_difference_as_percent_of_the_mean_size": 1.9, "mean_absolute_difference_in_changes_between_members_as_percent_of_their_mean_size": 5.0}, "one-shot HSE06 against r²SCAN+rVV10": {"on_each_member's_sign": {"agree": 2, "disagree": 0}, "on_each_pair's_order": {"agree": 1, "disagree": 0}, "mean_difference": -0.0355, "mean_absolute_difference_as_percent_of_the_mean_size": 2.9, "mean_absolute_difference_in_changes_between_members_as_percent_of_their_mean_size": 28.1}}}, {"quantity": "the segregation energy from the middle to the second layer, in eV for each atom of the first-named dopant", "methods_and_checks": ["Single points, in VASP unless another code is named, on r²SCAN+rVV10 structures that the learned potential PET-MAD searched, at 0 K with static nuclei. One-shot HSE06 is HSE06's energy and levels on r²SCAN+rVV10's orbitals, without self-consistency. Each member is in the lowest form that was found to keep its phase and its dopants' depth, and their sites in those needn't be alike. r²SCAN+rVV10's segregation energies, against 4 estimated from annealed surfaces (Y in ZrO2 and Al2O3, Ca in MgO and Mg in Al2O3): 143% off on average (our mark is 50%), and 3 are too large in size; 4 of 4 have the right sign. This missed our marks. Their trends across dopants, and the solution energies, are unchecked. A search with twice the effort, from another seed, found a lower form, by over 0.05 eV a cell, in 3 of 35 of the dopants' depths that keep their phase. The largest gain was 1.05 eV a cell, or 70% of their mean solution energy."], "members": [{"member": "1×1", "note": "Its record lists doubts. With the dopants in the second layer, the O vacancy has ended at or partly at the top face, so the values there include its own segregation.", "r²SCAN+rVV10": -0.372, "r²SCAN": -0.344, "PBEsol": -0.39, "LDA": -0.481, "one-shot HSE06": -0.396}, {"member": "2×1", "r²SCAN+rVV10": -0.157, "r²SCAN": -0.168, "PBEsol": -0.213, "LDA": -0.257, "one-shot HSE06": -0.215}], "agreement": {"margin": 0.03, "all methods": {"on_each_member's_sign": {"agree": 2, "disagree": 0}, "on_each_pair's_order": {"agree": 1, "disagree": 0}}, "r²SCAN against r²SCAN+rVV10": {"on_each_member's_sign": {"agree": 2, "disagree": 0}, "on_each_pair's_order": {"agree": 1, "disagree": 0}, "mean_difference": 0.0085, "mean_absolute_difference_as_percent_of_the_mean_size": 7.4, "mean_absolute_difference_in_changes_between_members_as_percent_of_their_mean_size": 18.1}, "PBEsol against r²SCAN+rVV10": {"on_each_member's_sign": {"agree": 2, "disagree": 0}, "on_each_pair's_order": {"agree": 1, "disagree": 0}, "mean_difference": -0.037, "mean_absolute_difference_as_percent_of_the_mean_size": 14.0, "mean_absolute_difference_in_changes_between_members_as_percent_of_their_mean_size": 17.7}, "LDA against r²SCAN+rVV10": {"on_each_member's_sign": {"agree": 2, "disagree": 0}, "on_each_pair's_order": {"agree": 1, "disagree": 0}, "mean_difference": -0.104, "mean_absolute_difference_as_percent_of_the_mean_size": 39.5, "mean_absolute_difference_in_changes_between_members_as_percent_of_their_mean_size": 4.2}, "one-shot HSE06 against r²SCAN+rVV10": {"on_each_member's_sign": {"agree": 2, "disagree": 0}, "on_each_pair's_order": {"agree": 1, "disagree": 0}, "mean_difference": -0.041, "mean_absolute_difference_as_percent_of_the_mean_size": 15.5, "mean_absolute_difference_in_changes_between_members_as_percent_of_their_mean_size": 15.8}}}, {"quantity": "the segregation energy from the second to the top layer, in eV for each atom of the first-named dopant", "methods_and_checks": ["Single points, in VASP unless another code is named, on r²SCAN+rVV10 structures that the learned potential PET-MAD searched, at 0 K with static nuclei. One-shot HSE06 is HSE06's energy and levels on r²SCAN+rVV10's orbitals, without self-consistency. Each member is in the lowest form that was found to keep its phase and its dopants' depth, and their sites in those needn't be alike. r²SCAN+rVV10's segregation energies, against 4 estimated from annealed surfaces (Y in ZrO2 and Al2O3, Ca in MgO and Mg in Al2O3): 143% off on average (our mark is 50%), and 3 are too large in size; 4 of 4 have the right sign. This missed our marks. Their trends across dopants, and the solution energies, are unchecked. A search with twice the effort, from another seed, found a lower form, by over 0.05 eV a cell, in 3 of 35 of the dopants' depths that keep their phase. The largest gain was 1.05 eV a cell, or 70% of their mean solution energy."], "members": [{"member": "1×1", "note": "Its record lists doubts. With the dopants in the second layer, the O vacancy has ended at or partly at the top face, so the values there include its own segregation.", "r²SCAN+rVV10": -1.016, "r²SCAN": -1.065, "PBEsol": -0.956, "LDA": -0.886, "one-shot HSE06": -1.073}, {"member": "2×1", "r²SCAN+rVV10": -1.549, "r²SCAN": -1.514, "PBEsol": -1.388, "LDA": -1.411, "one-shot HSE06": -1.48}], "agreement": {"margin": 0.03, "all methods": {"on_each_member's_sign": {"agree": 2, "disagree": 0}, "on_each_pair's_order": {"agree": 1, "disagree": 0}}, "r²SCAN against r²SCAN+rVV10": {"on_each_member's_sign": {"agree": 2, "disagree": 0}, "on_each_pair's_order": {"agree": 1, "disagree": 0}, "mean_difference": -0.007, "mean_absolute_difference_as_percent_of_the_mean_size": 3.3, "mean_absolute_difference_in_changes_between_members_as_percent_of_their_mean_size": 15.8}, "PBEsol against r²SCAN+rVV10": {"on_each_member's_sign": {"agree": 2, "disagree": 0}, "on_each_pair's_order": {"agree": 1, "disagree": 0}, "mean_difference": 0.111, "mean_absolute_difference_as_percent_of_the_mean_size": 8.6, "mean_absolute_difference_in_changes_between_members_as_percent_of_their_mean_size": 18.9}, "LDA against r²SCAN+rVV10": {"on_each_member's_sign": {"agree": 2, "disagree": 0}, "on_each_pair's_order": {"agree": 1, "disagree": 0}, "mean_difference": 0.134, "mean_absolute_difference_as_percent_of_the_mean_size": 10.4, "mean_absolute_difference_in_changes_between_members_as_percent_of_their_mean_size": 1.5}, "one-shot HSE06 against r²SCAN+rVV10": {"on_each_member's_sign": {"agree": 2, "disagree": 0}, "on_each_pair's_order": {"agree": 1, "disagree": 0}, "mean_difference": 0.006, "mean_absolute_difference_as_percent_of_the_mean_size": 4.9, "mean_absolute_difference_in_changes_between_members_as_percent_of_their_mean_size": 23.6}}}, {"quantity": "the solution energy in the middle, against the dopants' and the host's own compounds, in eV for each atom of the first-named dopant", "methods_and_checks": ["Single points, in VASP unless another code is named, on r²SCAN+rVV10 structures that the learned potential PET-MAD searched, at 0 K with static nuclei. One-shot HSE06 is HSE06's energy and levels on r²SCAN+rVV10's orbitals, without self-consistency. Each member is in the lowest form that was found to keep its phase and its dopants' depth, and their sites in those needn't be alike. r²SCAN+rVV10's segregation energies, against 4 estimated from annealed surfaces (Y in ZrO2 and Al2O3, Ca in MgO and Mg in Al2O3): 143% off on average (our mark is 50%), and 3 are too large in size; 4 of 4 have the right sign. This missed our marks. Their trends across dopants, and the solution energies, are unchecked. A search with twice the effort, from another seed, found a lower form, by over 0.05 eV a cell, in 3 of 35 of the dopants' depths that keep their phase. The largest gain was 1.05 eV a cell, or 70% of their mean solution energy."], "members": [{"member": "1×1", "note": "Its record lists doubts. With the dopants in the second layer, the O vacancy has ended at or partly at the top face, so the values there include its own segregation.", "r²SCAN+rVV10": 0.906, "r²SCAN": 0.933, "PBEsol": 0.822, "LDA": 0.757, "one-shot HSE06": 0.909}, {"member": "2×1", "r²SCAN+rVV10": 1.037, "r²SCAN": 1.032, "PBEsol": 0.895, "LDA": 0.849, "one-shot HSE06": 0.959}], "agreement": {"margin": 0.03, "all methods": {"on_each_member's_sign": {"agree": 2, "disagree": 0}, "on_each_pair's_order": {"agree": 1, "disagree": 0}}, "r²SCAN against r²SCAN+rVV10": {"on_each_member's_sign": {"agree": 2, "disagree": 0}, "on_each_pair's_order": {"agree": 1, "disagree": 0}, "mean_difference": 0.011, "mean_absolute_difference_as_percent_of_the_mean_size": 1.6, "mean_absolute_difference_in_changes_between_members_as_percent_of_their_mean_size": 24.4}, "PBEsol against r²SCAN+rVV10": {"on_each_member's_sign": {"agree": 2, "disagree": 0}, "on_each_pair's_order": {"agree": 1, "disagree": 0}, "mean_difference": -0.113, "mean_absolute_difference_as_percent_of_the_mean_size": 11.6, "mean_absolute_difference_in_changes_between_members_as_percent_of_their_mean_size": 44.3}, "LDA against r²SCAN+rVV10": {"on_each_member's_sign": {"agree": 2, "disagree": 0}, "on_each_pair's_order": {"agree": 1, "disagree": 0}, "mean_difference": -0.168, "mean_absolute_difference_as_percent_of_the_mean_size": 17.3, "mean_absolute_difference_in_changes_between_members_as_percent_of_their_mean_size": 29.8}, "one-shot HSE06 against r²SCAN+rVV10": {"on_each_member's_sign": {"agree": 2, "disagree": 0}, "on_each_pair's_order": {"agree": 1, "disagree": 0}, "mean_difference": -0.0375, "mean_absolute_difference_as_percent_of_the_mean_size": 4.2, "mean_absolute_difference_in_changes_between_members_as_percent_of_their_mean_size": 61.8}}}, {"quantity": "the solution energy in the top layer, against the dopants' and the host's own compounds, in eV for each atom of the first-named dopant", "methods_and_checks": ["Single points, in VASP unless another code is named, on r²SCAN+rVV10 structures that the learned potential PET-MAD searched, at 0 K with static nuclei. One-shot HSE06 is HSE06's energy and levels on r²SCAN+rVV10's orbitals, without self-consistency. Each member is in the lowest form that was found to keep its phase and its dopants' depth, and their sites in those needn't be alike. r²SCAN+rVV10's segregation energies, against 4 estimated from annealed surfaces (Y in ZrO2 and Al2O3, Ca in MgO and Mg in Al2O3): 143% off on average (our mark is 50%), and 3 are too large in size; 4 of 4 have the right sign. This missed our marks. Their trends across dopants, and the solution energies, are unchecked. A search with twice the effort, from another seed, found a lower form, by over 0.05 eV a cell, in 3 of 35 of the dopants' depths that keep their phase. The largest gain was 1.05 eV a cell, or 70% of their mean solution energy."], "members": [{"member": "1×1", "note": "Its record lists doubts. With the dopants in the second layer, the O vacancy has ended at or partly at the top face, so the values there include its own segregation.", "r²SCAN+rVV10": -0.482, "r²SCAN": -0.475, "PBEsol": -0.524, "LDA": -0.61, "one-shot HSE06": -0.559}, {"member": "2×1", "r²SCAN+rVV10": -0.668, "r²SCAN": -0.651, "PBEsol": -0.706, "LDA": -0.819, "one-shot HSE06": -0.736}], "agreement": {"margin": 0.03, "all methods": {"on_each_member's_sign": {"agree": 2, "disagree": 0}, "on_each_pair's_order": {"agree": 1, "disagree": 0}}, "r²SCAN against r²SCAN+rVV10": {"on_each_member's_sign": {"agree": 2, "disagree": 0}, "on_each_pair's_order": {"agree": 1, "disagree": 0}, "mean_difference": 0.012, "mean_absolute_difference_as_percent_of_the_mean_size": 2.1, "mean_absolute_difference_in_changes_between_members_as_percent_of_their_mean_size": 5.4}, "PBEsol against r²SCAN+rVV10": {"on_each_member's_sign": {"agree": 2, "disagree": 0}, "on_each_pair's_order": {"agree": 1, "disagree": 0}, "mean_difference": -0.04, "mean_absolute_difference_as_percent_of_the_mean_size": 7.0, "mean_absolute_difference_in_changes_between_members_as_percent_of_their_mean_size": 2.2}, "LDA against r²SCAN+rVV10": {"on_each_member's_sign": {"agree": 2, "disagree": 0}, "on_each_pair's_order": {"agree": 1, "disagree": 0}, "mean_difference": -0.139, "mean_absolute_difference_as_percent_of_the_mean_size": 24.3, "mean_absolute_difference_in_changes_between_members_as_percent_of_their_mean_size": 12.4}, "one-shot HSE06 against r²SCAN+rVV10": {"on_each_member's_sign": {"agree": 2, "disagree": 0}, "on_each_pair's_order": {"agree": 1, "disagree": 0}, "mean_difference": -0.0725, "mean_absolute_difference_as_percent_of_the_mean_size": 12.6, "mean_absolute_difference_in_changes_between_members_as_percent_of_their_mean_size": 4.8}}}, {"quantity": "the change in the top's vacuum level over the bottom's, with the dopants in the top layer, in eV", "methods_and_checks": ["Single points, in VASP unless another code is named, on r²SCAN+rVV10 structures that the learned potential PET-MAD searched, at 0 K with static nuclei. One-shot HSE06 is HSE06's energy and levels on r²SCAN+rVV10's orbitals, without self-consistency. Each member is in the lowest form that was found to keep its phase and its dopants' depth, and their sites in those needn't be alike. It hasn't been checked against measurements. A search with twice the effort, from another seed, found a lower form, by over 0.05 eV a cell, in 3 of 35 of the dopants' depths that keep their phase. The largest gain was 1.05 eV a cell, or 70% of their mean solution energy. A doped film often has several nearly tied forms, and which is lowest can change the vacuum's step by 1 eV, or as much as its whole size."], "members": [{"member": "1×1", "note": "Its record lists doubts. With the dopants in the second layer, the O vacancy has ended at or partly at the top face, so the values there include its own segregation.", "r²SCAN+rVV10": -1.5, "r²SCAN": -1.51, "PBEsol": -1.45, "LDA": -1.46}, {"member": "2×1", "r²SCAN+rVV10": -0.75, "r²SCAN": -0.75, "PBEsol": -0.73, "LDA": -0.73}], "agreement": {"margin": 0.05, "all methods": {"on_each_member's_sign": {"agree": 2, "disagree": 0}, "on_each_pair's_order": {"agree": 1, "disagree": 0}}, "r²SCAN against r²SCAN+rVV10": {"on_each_member's_sign": {"agree": 2, "disagree": 0}, "on_each_pair's_order": {"agree": 1, "disagree": 0}, "mean_difference": -0.005, "mean_absolute_difference_as_percent_of_the_mean_size": 0.4, "mean_absolute_difference_in_changes_between_members_as_percent_of_their_mean_size": 1.3}, "PBEsol against r²SCAN+rVV10": {"on_each_member's_sign": {"agree": 2, "disagree": 0}, "on_each_pair's_order": {"agree": 1, "disagree": 0}, "mean_difference": 0.035, "mean_absolute_difference_as_percent_of_the_mean_size": 3.1, "mean_absolute_difference_in_changes_between_members_as_percent_of_their_mean_size": 4.0}, "LDA against r²SCAN+rVV10": {"on_each_member's_sign": {"agree": 2, "disagree": 0}, "on_each_pair's_order": {"agree": 1, "disagree": 0}, "mean_difference": 0.03, "mean_absolute_difference_as_percent_of_the_mean_size": 2.7, "mean_absolute_difference_in_changes_between_members_as_percent_of_their_mean_size": 2.7}}}]}